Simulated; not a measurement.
{"formula": "K2Cr2GeS6", "space_group": "C2/m", "property": "band gap", "method": {"name": "HSE06, without phonons or spin–orbit coupling", "program": "dft", "known_error": "In our tests on 44 magnetic insulators of 3d metals, HSE06 missed the measured gap, mostly an edge of absorption, by 0.7 eV on average, and was usually too wide."}, "notes": ["Whether the gap is direct is judged in the zone of the magnetic cell, which is twice as large as the crystal's primitive cell and folds its bands.", "HSE06 can open a false gap in a magnetic chalcogenide, pnictide or intermetallic compound of V, Cr, Fe, Co or Ni that is really a metal, or make a real gap far too wide: in one of our tests three times the measured one.", "The remaining notes are on the crystal's structure and ground state.", "r²SCAN can choose the wrong magnetic order, or give one to a crystal that really has none."], "values": {"band_gap_eV": 2.18, "gap_type": "indirect", "least_direct_gap_eV": 2.41}, "structure": {"cell": {"a": 6.14, "b": 10.603, "c": 7.689, "beta": 105.44}, "sites": [["K", "4g", 0, 0.1684, 0], ["Cr", "4h", 0, 0.3334, 0.5], ["Ge", "2c", 0, 0, 0.5], ["S", "4i", 0.272, 0, 0.323], ["S", "8j", 0.226, 0.1663, 0.6751]], "relaxed_in": "r²SCAN", "starting_structure": "a calculated one from the Alexandria database"}, "ground_state": {"method": "r²SCAN", "program": "dft", "energy_above_hull_meV_per_atom": 44, "band_gap_eV": 1.63, "magnetic_order": "antiferromagnetic"}, "run_times": {"this_property": ["HSE06 single point with band energies (22 atoms, 18 k-points, bands at 10 k-points, spin-polarised): 97 s on 16 vCPUs (Intel Xeon)."]}}